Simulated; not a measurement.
{"formula": "Sr2SbI", "space_group": "R-3m", "property": "spin–orbit splittings at the band edges", "method": {"name": "r²SCAN with spin–orbit coupling", "program": "dft", "known_error": "In our tests on 11 semiconductors with no atom heavier than tellurium, r²SCAN's split-off energies were typically 5% under the measured ones (in Carrier and Wei, arXiv:cond-mat/0403409), while its gaps are usually too narrow, and its spin splittings have had only one test against measurement (Sakano et al., arXiv:1205.3005)."}, "notes": ["The bands, and so the gap, were made self-consistent with spin–orbit coupling, with no atom moved.", "The crystal has an inversion, which with time reversal keeps every level twofold, so no band's spins are split.", "Coordinates of k are in the reciprocal axes of the conventional cell.", "The remaining notes are on the crystal's structure and ground state.", "The gap in r²SCAN+rVV10 is typically 20 to 30% too narrow, by our tests.", "With spin–orbit coupling a gap in r²SCAN+rVV10 is usually too narrow, so it needn't be nearer the real one than the gap without."], "caution": "Some of these results are doubtful; see the notes after them.", "values": {"r²SCAN_gap_without_the_coupling_eV": 1.43, "r²SCAN_gap_with_the_coupling_eV": 1.26, "valence_top_at": "Γ", "conduction_bottom_at": "zone-boundary point k = (0, 0.5, 1)", "valence_spin_splitting_meV": 0, "valence_spin_splitting_coefficient_α_eV_Å": 0, "conduction_spin_splitting_meV": 0, "conduction_spin_splitting_coefficient_α_eV_Å": 0}, "structure": {"cell": {"a": 4.83, "c": 23.334}, "sites": [["Sr", "6c", 0, 0, 0.2624], ["Sb", "3a", 0, 0, 0], ["I", "3b", 0, 0, 0.5]], "relaxed_in": "r²SCAN+rVV10", "starting_structure": "a calculated one, made by putting other elements into a structure from the Materials Project or the Crystallography Open Database and relaxing it with the learned potential PET-OMat"}, "ground_state": {"method": "r²SCAN+rVV10", "program": "dft", "energy_above_hull_meV_per_atom": 9, "magnetic_order": "none"}, "notes_on_the_results": {"notes": ["Without the coupling, the valence edge at Γ has three levels within 677 meV. With it, the second pair of levels there lies 262 meV lower than the first, and the third 945 meV lower. The closest fit to one threefold level has a split-off energy of 510 meV. That doesn't count as a value, since levels so far apart may be unrelated, and fit by chance.", "Without the coupling, the conduction edge isn't a threefold level that lies clear of the other bands, so it gets no split-off energy.", "The remaining notes are on the crystal's structure and ground state.", "The crystal lies 9 meV per atom above another structure of this formula, one from OQMD in space group C2/c."]}, "run_times": {"this_property": ["r²SCAN single point, 2 runs (4 atoms): 5 s (64 k-points) and 13 s (256 k-points) on 4 vCPUs (Intel Xeon).", "r²SCAN single point with band energies, 2 runs (4 atoms, 64 k-points): 6 s (bands at 48 k-points) and 6 s (bands at 9 k-points) on 4 vCPUs (Intel Xeon).", "r²SCAN+SOC single point with band energies (4 atoms, 64 k-points, with a search for the band edges over many further k-points): 14 s on 16 vCPUs (Intel Xeon).", "Together these used 5.7 vCPU-minutes."]}}